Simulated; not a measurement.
{"formula": "Zr3Se4", "space_group": "Cmmm", "property": "electric field gradients and quadrupole couplings", "method": {"name": "r²SCAN", "program": "dft", "known_error": "In our tests on 74 crystals, 83 quadrupole couplings of various elements lay typically 10% from the measured ones, and within 25% four times in five, though small ones can be far off."}, "notes": ["The gradients are for atoms at rest. Vzz is the tensor's principal value of largest size. A coupling is the size of eQVzz/h, for the isotope's tabulated quadrupole moment Q (Stone, IAEA, INDC(NDS)-0833, 2021). A site's number counts its element's sites in the structure's order."], "caution": "Some of these results are doubtful; see the notes after them.", "values": {"sites": {"Zr1": {"Vzz_1e21_V_per_m2": -1.86, "asymmetry": 0.13, "Vzz_axis": "along a", "isotope": "91Zr", "quadrupole_coupling_size_MHz": 7.92, "highest_NQR_line_MHz": 2.37}, "Zr2": {"Vzz_1e21_V_per_m2": -4.31, "asymmetry": 0.17, "Vzz_axis": "at 18° to its shortest bond (to Se)", "isotope": "91Zr", "quadrupole_coupling_size_MHz": 18.4, "highest_NQR_line_MHz": 5.47}, "Se1": {"Vzz_1e21_V_per_m2": 1.22, "asymmetry": 0.45}, "Se2": {"Vzz_1e21_V_per_m2": -1.08, "asymmetry": 0.68}}}, "structure": {"cell": {"a": 7.76, "b": 10.651, "c": 3.798}, "sites": [["Zr", "2a", 0, 0, 0], ["Zr", "4f", 0.25, 0.25, 0.5], ["Se", "4h", 0.256, 0, 0.5], ["Se", "4i", 0, 0.2627, 0]], "relaxed_in": "r²SCAN", "starting_structure": "a calculated one from the Materials Project"}, "ground_state": {"method": "r²SCAN", "program": "dft", "energy_above_hull_meV_per_atom": 89, "magnetic_order": "none"}, "notes_on_the_results": {"notes": ["At Se1 and Se2, a coarser mesh of k-points may change the gradient by up to a quarter, or by 0.04 × 10²¹ V/m² where it is small.", "The remaining notes are on the crystal's structure and ground state.", "Another structure of this formula, one built by analogy with a form of Ti₃Se₄, in space group P6_3/m, lies 70 meV per atom below the crystal."]}, "run_times": {"this_property": ["r²SCAN single point with electric field gradients, 2 runs (7 atoms): 11 s (1,152 k-points) and 19 s (2,496 k-points) on 16 vCPUs (AMD EPYC)."]}}